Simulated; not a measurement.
{"material": "amorphous Zr₅₁Al₃₀Y₁₉ oxide", "nominal_atomic_percent": {"Al": 10.89, "O": 63.7, "Y": 6.9, "Zr": 18.51}, "how_its_cells_were_made": "The learned potential PET-MAD-S 1.6 cooled 6 melts of about 101 atoms (starting temperature 3700 to 4200 K) at 80 to 92 K/ps, with its pressure corrected to DFT's, to 45% of their starting temperature, and then to 300 K in a few ps. VASP, in r²SCAN+rVV10 without spin, then relaxed each glass's atoms and volume at 0 K. Springs kept the hot anions from pairing. So fast a quench leaves more disorder than a real glass has, and the composition may really crystallise or unmix.", "cell": "Number 5 of 6. One cell's values scatter about the glass's.", "atoms_in_the_cell": {"Al": 11, "O": 65, "Y": 7, "Zr": 19}, "structure": {"method": "A learned potential's quench, last relaxed in r²SCAN+rVV10 by our DFT code.", "cubic_cell_side_angstrom": 10.719, "positions_angstrom": {"Al": [[5.59, 2.22, 2.44], [8.89, 7.68, 8.13], [7.04, 2.45, 4.93], [8.61, 6.85, 3.89], [1.4, 9.11, 4.96], [3.09, 10.46, 8.76], [10.23, 6.13, 1.63], [3.2, 8.03, 7.33], [8.94, 2.12, 2.68], [10.57, 9.12, 2.61], [8.42, 5.25, 9.4]], "O": [[0.94, 7.98, 3.65], [4.8, 1.15, 1.03], [7.29, 1.49, 8.24], [9.24, 0.27, 6.71], [9.29, 5.88, 7.91], [0.03, 9.6, 10.01], [8.7, 3.54, 9.03], [2.96, 1.66, 5.94], [4.85, 7.29, 7.13], [6.04, 9.56, 5.15], [4.82, 1.02, 3.49], [0.07, 4.92, 0.48], [6.76, 5.85, 8.68], [5.92, 1.55, 6.0], [7.56, 4.87, 0.27], [6.94, 6.36, 4.29], [8.69, 3.82, 3.23], [3.75, 6.89, 3.41], [0.05, 10.25, 4.1], [1.16, 10.29, 6.31], [2.24, 1.7, 3.15], [8.02, 1.26, 4.01], [10.57, 2.29, 3.61], [0.19, 2.41, 6.34], [2.1, 7.71, 5.93], [7.28, 2.35, 1.67], [2.7, 4.14, 0.52], [5.6, 4.25, 6.98], [2.72, 4.61, 3.1], [6.97, 8.51, 1.12], [10.47, 7.86, 1.23], [10.41, 8.16, 7.27], [1.28, 5.14, 5.72], [8.51, 7.11, 9.97], [0.33, 5.38, 3.06], [6.14, 3.38, 3.76], [9.78, 1.19, 9.27], [2.19, 8.88, 8.59], [5.97, 2.9, 9.85], [8.18, 3.36, 6.02], [9.8, 2.18, 1.04], [4.65, 5.86, 10.29], [2.77, 10.11, 4.25], [8.93, 8.52, 3.55], [1.41, 9.87, 1.56], [4.13, 1.24, 8.84], [2.44, 6.77, 0.76], [9.63, 10.35, 1.51], [4.62, 9.41, 2.1], [7.73, 7.84, 6.76], [5.8, 6.27, 1.87], [2.71, 6.32, 8.08], [3.4, 9.9, 10.52], [0.66, 6.98, 9.45], [1.52, 0.71, 8.77], [8.6, 6.19, 2.26], [4.98, 3.69, 1.54], [9.36, 6.07, 5.26], [7.33, 0.13, 10.67], [5.71, 8.5, 9.61], [8.57, 9.33, 8.77], [4.03, 9.82, 7.22], [2.11, 1.65, 0.59], [3.64, 3.73, 8.72], [0.85, 4.41, 8.34]], "Y": [[5.61, 7.97, 3.45], [2.0, 2.6, 7.66], [6.2, 9.07, 7.52], [10.14, 4.1, 4.88], [7.39, 5.67, 6.37], [1.18, 3.39, 2.05], [8.4, 10.05, 4.93]], "Zr": [[10.67, 10.09, 7.95], [8.73, 9.14, 0.11], [0.31, 0.74, 0.2], [4.04, 2.72, 10.6], [1.61, 5.32, 9.95], [6.48, 6.78, 10.66], [4.68, 5.56, 8.28], [1.93, 6.25, 4.12], [4.39, 0.28, 5.27], [1.16, 1.15, 4.79], [7.86, 2.12, 10.36], [3.12, 0.2, 2.12], [5.52, 9.9, 0.37], [7.14, 4.63, 2.29], [0.66, 6.32, 7.29], [5.54, 2.42, 7.87], [3.86, 5.54, 1.71], [9.1, 2.16, 7.51], [1.66, 8.43, 10.64]]}}, "density": {"method": "The volume that VASP's r²SCAN+rVV10 gave after the learned potential's quench.", "known_error": "It was 4% from the measured density (root mean square) in 45 oxide glasses and dense films.", "g_per_cm3": 4.98}, "thermal_conductivity": {"method": "Calculated by the harmonic theory of Allen and Feldman, in r²SCAN+rVV10 without spin, by our plane-wave PAW DFT code. That relaxed the cell's atoms again at its volume, to 0.003 eV/Å, and found its force constants by perturbation theory, at 500 eV and Γ. They were interpolated to 4×4×4 wavevectors, with the long-ranged forces of the Born charges. A mode's diffusivity sums its couplings to the others by the heat flux, and we gave that sum's delta function a Gaussian's standard deviation of 1.2 meV, which is four spacings of the lower half of the modes. The modes have Bose–Einstein statistics, and the structure is frozen at every temperature. Anharmonicity, the long free paths of sound waves, any electrons' heat and a film's interfaces are left out.", "known_error": "It usually reads low, and it failed its check on films. For about 55 bulk oxide glasses at room temperature, it gave a median 0.8 of the measured value, and 0.65 to 1.1 for eight in ten. About a quarter of those were measured as diffusivities, which we multiplied by our own heat capacities. For 19 oxide and nitride films the median was 0.8 too, but that range was 0.5 to 1.6, and it predicted the changes between one laboratory's films no better than assuming none. In–Zn and In–Ga–Zn oxides read 0.45 to 0.75, and no oxide of Hf or Zr could be checked. Other temperatures are nearly unchecked, and the cold values can be much lower still, as Si₃N₄'s was at 100 K.", "at_300_k_w_per_m_k": 1.02, "along_x_y_and_z_at_300_k_w_per_m_k": [1.01, 1.0, 1.05], "by_temperature_w_per_m_k": {"100 K": 0.453, "150 K": 0.668, "200 K": 0.827, "250 K": 0.941, "300 K": 1.02, "400 K": 1.12, "500 K": 1.18, "600 K": 1.21}}, "dielectric_response": {"method": "Perturbation theory in r²SCAN+rVV10 by our DFT code, on a shifted 2×2×2 mesh, with the ions' part from the harmonic modes at Γ. One soft mode can dominate that part in a cell.", "known_error": "These weren't themselves checked against measurements. In 356 oxide cells both constants were a median 2% above those of a method in VASP, whose static constant erred by about 25% against measured oxides. That one was 1.6 to 1.8 times too high for five of nine films with much La or Zr, and only 0.4 to 0.6 of the four highest measured constants, those of Nb₂O₅, SrTa₂O₆, LaLuO₃ and a bismuth borate.", "electronic_dielectric_constant": 4.11, "static_dielectric_constant": 17.8, "mean_born_charges_e": {"Al": 2.99, "O": -2.36, "Y": 3.92, "Zr": 4.89}}, "run_times": ["r²SCAN+rVV10 relaxation, perturbation theory with a field and Allen–Feldman sums in our DFT code (102 atoms): 467 s on 16 vCPUs (AMD EPYC)."]}